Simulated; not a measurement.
{"formula": "FeSi2", "space_group": "Cmce", "property": "core-level shift in X-ray photoemission", "of": {"line": "Si 2p", "reference": "silicon, in space group 227"}, "method": {"name": "r²SCAN without spin–orbit coupling, with a core electron taken out of one atom in a supercell of 96 atoms, and the valence electrons relaxed (ΔSCF). Our own script subtracts the reference crystal's result", "program": "VASP 6.6.1, with our DFT code and pydefect 0.10.1 for a charged supercell's images", "known_error": "In our tests on 31 lines of mostly covalent crystals with a gap and no oxygen or halogen, it missed the measured shifts by 0.3 eV on average, usually too high, and by about 0.9 in diamond, AlN and ZnS, while in ionic oxides most shifts were about 1 eV too high."}, "notes": ["The hole leaves the supercell charged. The screening part includes a correction of +0.09 eV for its periodic images, with the electrons' permittivity of 20.3 to 21.4 that our DFT code gives in r²SCAN.", "Counted from the valence band's top, as the known error's measurements of such crystals are too, a shift tells as much of that top as of the atom's charge. Counted from the Fermi level, as most spectra are, the line would lie higher by up to that top's real distance from the conduction band. The top is r²SCAN's, whose error differs between kinds of state, so a small shift between two crystals with unlike tops may be the functional's.", "The reference is counted from its valence band's top, so the shift is higher than it would be from its Fermi level, by up to its gap. The reference's hole is corrected for its periodic images, and that is subtracted with it.", "The sites of Si are numbered as the structure lists them, and a value without a site is the mean over its atoms.", "A positive shift is a higher binding energy than the reference's. The initial-state part is from the level's depth in the ground state, and the screening part is positive where the hole is screened less well than in the reference. Satellites, vibrations and surfaces are left out.", "The level's depth is from the crystal's own cell, and the screening part from two runs of the supercell with the same settings, with the hole and without. There the hole's atom is a species of its own, and the others may have softer PAW files.", "The reference was calculated at its measured structure.", "The remaining notes are on the crystal's structure and ground state.", "In an intermetallic compound, boride, carbide or silicide of a transition metal, the gap in r²SCAN can be too wide as well as too narrow."], "values": {"binding_energy_from_the_valence_band_top_eV": 99.09, "binding_energy_shift_eV": 0.3, "initial_state_part_eV": 0.32, "screening_part_eV": -0.02, "binding_energy_from_the_valence_band_top_by_site_eV": {"Si1": 99.1, "Si2": 99.08}, "binding_energy_shift_by_site_eV": {"Si1": 0.31, "Si2": 0.29}, "initial_state_part_by_site_eV": {"Si1": 0.32, "Si2": 0.31}, "screening_part_by_site_eV": {"Si1": -0.01, "Si2": -0.03}, "counted_from": "the valence band's top", "reference_counted_from": "the valence band's top"}, "structure": {"cell": {"a": 9.815, "b": 7.704, "c": 7.755}, "sites": [["Fe", "8d", 0.2168, 0, 0], ["Fe", "8f", 0, 0.1932, 0.1878], ["Si", "16g", 0.1267, 0.0444, 0.727], ["Si", "16g", 0.1282, 0.2265, 0.4506]], "relaxed_in": "r²SCAN", "starting_structure": "a measured one from the Crystallography Open Database"}, "ground_state": {"method": "r²SCAN", "program": "our DFT code", "energy_above_hull_meV_per_atom": 0, "magnetic_order": "none"}, "run_times": {"this_property": ["Our DFT code, r²SCAN DFPT permittivity and Born charges with their ground state (24 atoms, 128 k-points, further k-points of its own for the field's response): 60 s on 16 vCPUs (AMD EPYC).", "pydefect, image-charge correction, 2 runs: 2 s each on 4 vCPUs (AMD EPYC).", "Our DFT code, r²SCAN DFPT permittivity and Born charges with their ground state (2 atoms, 9×9×9 k-mesh, further k-points of its own for the field's response): 3 s on 4 vCPUs (AMD EPYC).", "Its runs, timed or not, include those on its reference."]}}